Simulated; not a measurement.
{"material": "AlN with Sc on 33.3% of the cation sites, stress-free", "wanted": "its permittivity, stiffness and piezoelectric constants", "series": ["AlN with n Sc on cation sites, in a cell of 48 formula units, stress-free: the number n changes", "AlN with 16 X on cation sites, in a cell of 48 formula units, stress-free: the element X changes", "AlN with 16 Sc on cation sites, in a cell of 48 formula units, stress-free: the dopants' arrangement changes"], "method": "Plane-wave PAW DFT in our DFT code, at 0 K, in a neutral periodic cell of 48 formula units, Al32Sc16N48, with a smooth cutoff centred at 570 eV (510 in HSE06). Structures were searched with the learned potential PET-MAD, and relaxed on the forces of r²SCAN+rVV10. The cations are in one fixed quasi-random arrangement. The cell's a and c are relaxed, and it keeps its hexagonal shape. Values in r²SCAN, PBEsol, LDA and HSE06 are each relaxed again in that functional, on its own lattice. Gaps are between the last filled and the first empty level on four k-points that include Γ, after a search for lower electronic states. Optical permittivities and Born charges are by perturbation theory, on k-points that our DFT code refines. The ions' harmonic response, the stiffness and the Berry phases are by finite differences on the k-point (¼, ¼, ¼), and in HSE06 on those four points.", "definitions": "Permittivities are relative and at fixed strain, stiffnesses are at fixed field, and piezoelectric constants are the proper ones. All are those of one domain, with no part from moving walls, hopping defects or a change of phase. Axis 3 is c, from a cation to the anion that it bonds along c, and the tensors are averaged about it. d33f = e33/C33 and e31f = e31 − e33·C13/C33 are a clamped film's, kt² = e33²/(e33² + ε₀·ε33·C33), and the sound speed is the longitudinal one at open circuit. The effective polar frequency is that at which one vibration with all the Born charges' strength would give the ions' part of the permittivity. The shifts are means along axis 3, for a field or a strain along it, and linearity is tested only there. Coordinations are Hoppe's effective ones.", "known_errors": ["Mean errors of r²SCAN+rVV10 against measurements at room temperature, with marks that were set beforehand: undoped wurtzites' stiffness, 5% on 15 values (mark 10%); undoped wurtzites' piezoelectric constants, 17% on 6 values (mark 20%); undoped wurtzites' static permittivity, 8% on 5 values (mark 15%); AlScN's stiffness, 5% on 14 values (mark 10%) and 8% on 6 changes with doping (mark 50%); AlScN's piezoelectric constants e, 10% on 11 values (mark 20%) and 22% on 2 changes with doping (mark 50%); AlScN's piezoelectric constants d, 13% on 7 values (mark 30%); d33 in wurtzite alloys other than AlScN, 57% on 4 values (mark 30%), which misses; their gain in d33, 37% on 6 changes with doping (mark 50%); AlN alloys' coupling, 36% on 7 values (mark 30%) and 65% on 2 changes with doping (mark 50%), which misses; AlN alloys' sound speed, 6% on 5 values (mark 7%) and 20% on 3 changes with doping (mark 50%); AlN alloys' static permittivity, 19% on 8 values (mark 20%); wurtzites' optical permittivity, 12% on 11 values (mark 10%) and 37% on 5 changes with doping (mark 50%), which misses.", "For AlN and its alloys alone, the sizes were off by these amounts: static permittivity −35 to +15% (9 values); constants e −13 to +24% (14 values); constants d −22 to +28% (9 values); coupling −4 to +94% (7 values); stiffness −16 to +14% (19 values); optical permittivity −6 to −3% (3 values).", "Most alloys' measured values are films' or resonators', and laboratories differ by up to about half, so that error may not all be the method's. Strained films, GaN's piezoelectric constants and hosts other than AlN, GaN and ZnO weren't checked against measurements.", "Against denser k-meshes, in three alloys, the semilocal permittivities, stiffnesses and e33 moved by 0.2% at most, and the shears' e by under 2%.", "In 8 polar cells VASP, along our DFT code's patterns of shifts, differed on average by 12.6% in the ions' part of ε33, 1.2% in e33 and 0.3% in C33.", "In 12 nitride alloys, the standard deviation between two or three quasi-random arrangements was 0 to 8% in e33, 1 to 12% in d33f and 0 to 5% in ε33."], "phases": {"wurtzite": {"static_permittivity_33": {"r²SCAN+rVV10": 12.93, "r²SCAN": 12.89, "PBEsol": 13.91, "LDA": 13.76, "HSE06": 12.78}, "static_permittivity_11": {"r²SCAN+rVV10": 9.41, "r²SCAN": 9.45, "PBEsol": 9.97, "LDA": 9.78, "HSE06": 9.22}, "optical_permittivity_33": {"r²SCAN+rVV10": 5.21, "r²SCAN": 5.19, "PBEsol": 5.72, "LDA": 5.66, "HSE06": 4.96}, "optical_permittivity_11": {"r²SCAN+rVV10": 4.97, "r²SCAN": 4.95, "PBEsol": 5.4, "LDA": 5.35, "HSE06": 4.73}, "e33_C_per_m2": {"r²SCAN+rVV10": 2.52, "r²SCAN": 2.41, "PBEsol": 2.69, "LDA": 2.85, "HSE06": 2.53}, "e31_C_per_m2": {"r²SCAN+rVV10": -0.75, "r²SCAN": -0.72, "PBEsol": -0.78, "LDA": -0.83, "HSE06": -0.74}, "e15_C_per_m2": {"r²SCAN+rVV10": -0.24, "r²SCAN": -0.23, "PBEsol": -0.25, "LDA": -0.26, "HSE06": -0.23}, "d33_pm_per_V": {"r²SCAN+rVV10": 22.5, "r²SCAN": 20.5, "PBEsol": 29.8, "LDA": 33.0, "HSE06": 22.6}, "d31_pm_per_V": {"r²SCAN+rVV10": -8.1, "r²SCAN": -7.4, "PBEsol": -10.6, "LDA": -11.7, "HSE06": -8.1}, "d15_pm_per_V": {"r²SCAN+rVV10": -2.3, "r²SCAN": -2.2, "PBEsol": -2.5, "LDA": -2.5, "HSE06": -2.2}, "d33f_pm_per_V": {"r²SCAN+rVV10": 12.06, "r²SCAN": 11.32, "PBEsol": 14.52, "LDA": 15.29, "HSE06": 12.17}, "e31f_C_per_m2": {"r²SCAN+rVV10": -2.38, "r²SCAN": -2.2, "PBEsol": -2.71, "LDA": -2.99, "HSE06": -2.37}, "thickness_coupling_kt2_percent": {"r²SCAN+rVV10": 21.0, "r²SCAN": 19.3, "PBEsol": 24.0, "LDA": 26.4, "HSE06": 21.4}, "C33_GPa": {"r²SCAN+rVV10": 209, "r²SCAN": 213, "PBEsol": 185, "LDA": 187, "HSE06": 208}, "C11_GPa": {"r²SCAN+rVV10": 314, "r²SCAN": 313, "PBEsol": 297, "LDA": 311, "HSE06": 316}, "C12_GPa": {"r²SCAN+rVV10": 152, "r²SCAN": 147, "PBEsol": 149, "LDA": 160, "HSE06": 150}, "C13_GPa": {"r²SCAN+rVV10": 135, "r²SCAN": 131, "PBEsol": 133, "LDA": 142, "HSE06": 134}, "C44_GPa": {"r²SCAN+rVV10": 103, "r²SCAN": 103, "PBEsol": 97, "LDA": 102, "HSE06": 105}, "sound_speed_along_c_km_per_s": {"r²SCAN+rVV10": 8.83, "r²SCAN": 8.85, "PBEsol": 8.48, "LDA": 8.54, "HSE06": 8.83}, "gap_eV": {"r²SCAN+rVV10": 3.7, "r²SCAN": 3.75, "PBEsol": 3.2, "LDA": 3.14, "HSE06": 4.6}, "lattice_constants_A": {"r²SCAN+rVV10": [3.262, 4.996], "r²SCAN": [3.264, 5.015], "PBEsol": [3.268, 4.976], "LDA": [3.246, 4.92], "HSE06": [3.263, 4.996]}, "what_explains_them_in_r²SCAN+rVV10": {"c_over_a": 1.532, "mean_u": 0.3949, "least_and_most_buckling_of_a_column_A": [0.34, 0.62], "volume_per_cation_site_A3": 23.01, "density_g_per_cm3": 3.39, "by_element": {"Al": {"coordination": 4.0, "bond_A": 1.907, "bader_charge_e": 2.49, "born_charge_11_33_e": [2.63, 2.77], "shift_against_N_pm_per_MV_per_cm": 0.27, "shift_against_N_pm_per_percent_of_strain": 1.04}, "Sc": {"coordination": 4.0, "bond_A": 2.074, "bader_charge_e": 1.88, "born_charge_11_33_e": [3.0, 3.24], "shift_against_N_pm_per_MV_per_cm": 0.44, "shift_against_N_pm_per_percent_of_strain": 2.31}, "N": {"coordination": 3.8, "bond_A": 1.945, "bader_charge_e": -2.29, "born_charge_11_33_e": [-2.76, -2.92]}}, "largest_shear_stress_that_the_held_shape_leaves_GPa": 0.6, "effective_polar_frequency_11_33_per_cm": [614, 494], "ions'_part_of_the_permittivity_33": {"linear": 7.72, "between fields of ±1 MV/cm": 7.7}, "with_the_ions_clamped": {"e33_C_per_m2": -0.51, "C33_GPa": 363}, "ions'_part_of_e33_C_per_m2": {"linear": 3.03, "between strains of ±0.5%": 3.03}}}}, "changes": {"from": "AlN, stress-free", "the wurtzite phase's static permittivity along c": {"r²SCAN+rVV10": 3.78, "r²SCAN": 3.72, "PBEsol": 4.12, "LDA": 4.23, "HSE06": 3.63, "methods_agree_on_the_sign": "yes"}, "the wurtzite phase's e33, in C/m²": {"r²SCAN+rVV10": 1.01, "r²SCAN": 0.95, "PBEsol": 1.1, "LDA": 1.21, "HSE06": 1.0, "methods_agree_on_the_sign": "yes"}, "the wurtzite phase's d33 with its plane clamped, in pm/V": {"r²SCAN+rVV10": 8.14, "r²SCAN": 7.51, "PBEsol": 10.04, "LDA": 10.86, "HSE06": 8.15, "methods_agree_on_the_sign": "yes"}, "the wurtzite phase's thickness coupling kt², in %": {"r²SCAN+rVV10": 14.2, "r²SCAN": 12.9, "PBEsol": 16.4, "LDA": 18.5, "HSE06": 14.3, "methods_agree_on_the_sign": "yes"}, "the wurtzite phase's C33, in GPa": {"r²SCAN+rVV10": -175, "r²SCAN": -171, "PBEsol": -169, "LDA": -184, "HSE06": -173, "methods_agree_on_the_sign": "yes"}}, "r²SCAN+rVV10_structure_of_the_wurtzite_phase": {"cell_A": [[9.785, 0.0, 0.0], [0.0, 11.298, 0.0], [0.0, 0.0, 9.992]], "fractional_positions": {"Al": "0.9988 0.0102 0.0014; 0.1657 0.2441 0.0011; 0.9976 0.1606 0.2521; 0.9935 0.0071 0.5043; 0.1532 0.2534 0.5024; 0.9946 0.1697 0.7527; 0.1624 0.4130 0.7541; 0.9930 0.6715 0.2591; 0.1572 0.9246 0.2567; 0.9909 0.4959 0.5101; 0.9948 0.6687 0.7454; 0.1594 0.9210 0.7506; 0.3325 0.1684 0.2617; 0.5068 0.4079 0.2595; 0.5104 0.2479 0.4997; 0.3389 0.4953 0.0076; 0.5027 0.7468 0.9986; 0.5101 0.9195 0.2588; 0.5134 0.7503 0.5059; 0.5056 0.9121 0.7463; 0.8329 0.2464 0.9998; 0.6704 0.1610 0.2583; 0.6742 0.9982 0.5048; 0.8328 0.2487 0.5048; 0.6744 0.1641 0.7476; 0.8309 0.4130 0.7514; 0.6603 0.4975 0.9987; 0.8371 0.9209 0.2582; 0.6764 0.5014 0.5060; 0.8298 0.7512 0.5066; 0.6729 0.6678 0.7521; 0.8391 0.9215 0.7470", "Sc": "0.1596 0.4111 0.2393; 0.9962 0.4976 0.9833; 0.1598 0.7555 0.0008; 0.1585 0.7541 0.4920; 0.3340 0.9982 0.0037; 0.5018 0.2528 0.0010; 0.3367 0.9984 0.4854; 0.3292 0.1646 0.7347; 0.5050 0.4173 0.7392; 0.3383 0.6718 0.2410; 0.3313 0.4947 0.4872; 0.3332 0.6686 0.7480; 0.6700 0.9996 0.9948; 0.8311 0.4122 0.2471; 0.8327 0.7561 0.9926; 0.6697 0.6678 0.2466", "N": "0.9971 0.0020 0.1934; 0.1650 0.2307 0.1924; 0.9939 0.1677 0.4433; 0.1443 0.4126 0.4459; 0.9993 0.0075 0.6933; 0.1471 0.2560 0.6916; 0.9990 0.1724 0.9436; 0.1805 0.4075 0.9517; 0.9944 0.5168 0.1893; 0.1532 0.7602 0.2160; 0.9815 0.6569 0.4508; 0.1481 0.9297 0.4428; 0.9973 0.4990 0.7074; 0.1525 0.7580 0.7035; 0.9977 0.6680 0.9310; 0.1540 0.9294 0.9409; 0.3365 0.0004 0.2243; 0.5026 0.2431 0.2133; 0.3304 0.1850 0.4559; 0.5204 0.4110 0.4525; 0.3338 0.9828 0.6969; 0.5157 0.2406 0.6895; 0.3256 0.1695 0.9425; 0.4981 0.4260 0.9450; 0.3465 0.4881 0.2054; 0.5061 0.7677 0.1860; 0.3481 0.6762 0.4532; 0.5218 0.9096 0.4470; 0.3179 0.4933 0.6932; 0.5170 0.7513 0.6941; 0.3392 0.6596 0.9661; 0.5009 0.9025 0.9343; 0.6709 0.0005 0.2057; 0.8335 0.2343 0.1906; 0.6721 0.1621 0.4488; 0.8323 0.4124 0.4569; 0.6709 0.9993 0.6974; 0.8335 0.2495 0.6946; 0.6764 0.1712 0.9355; 0.8158 0.4072 0.9441; 0.6543 0.4915 0.1883; 0.8439 0.7623 0.2009; 0.6713 0.6646 0.4544; 0.8365 0.9169 0.4510; 0.6838 0.5087 0.6941; 0.8333 0.7551 0.6999; 0.6581 0.6588 0.9449; 0.8486 0.9287 0.9342"}}, "run_times": ["one phase's search with PET-MAD, and its r²SCAN+rVV10 relaxations in our DFT code (96 atoms): 167 s on 4 vCPUs (AMD EPYC).", "one phase's search with PET-MAD, and its r²SCAN+rVV10 relaxations in our DFT code (96 atoms): 138 s on 8 vCPUs (AMD EPYC).", "r²SCAN+rVV10 relaxations and responses to fields and strains, for 1 phase, in our DFT code (96 atoms): 906 s on 8 vCPUs (AMD EPYC).", "the phases relaxed again in r²SCAN, in our DFT code, with steps from PET-MAD (96 atoms): 46 s on 4 vCPUs (AMD EPYC).", "r²SCAN relaxations and responses to fields and strains, for 1 phase, in our DFT code (96 atoms): 670 s on 8 vCPUs (AMD EPYC).", "the phases relaxed again in PBEsol, in our DFT code, with steps from PET-MAD (96 atoms): 46 s on 4 vCPUs (AMD EPYC).", "PBEsol relaxations and responses to fields and strains, for 1 phase, in our DFT code (96 atoms): 415 s on 8 vCPUs (AMD EPYC).", "the phases relaxed again in LDA, in our DFT code, with steps from PET-MAD (96 atoms): 45 s on 4 vCPUs (AMD EPYC).", "LDA relaxations and responses to fields and strains, for 1 phase, in our DFT code (96 atoms): 335 s on 8 vCPUs (AMD EPYC).", "HSE06 relaxations and responses to fields and strains, for 1 phase, in our DFT code (96 atoms): 149 s on one H200."]}